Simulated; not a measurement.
{"title": "Diffusion of Ag through ZrN, by Zr vacancies", "series": ["Ag in conducting nitrides, on a metal's site", "Guests in ZrN, on the Zr site"], "method": "Plane-wave PAW DFT in our DFT code, in a neutral periodic cell of the ideal crystal, of fixed size, at 0 K, with no zero-point energy or spin–orbit coupling. The learned potential PET-OMat-S 1.0 proposed starting structures, and gives none of the values. r²SCAN relaxed them with quicker settings: a 2×2×2 k-mesh, a smearing of 0.2 eV, coarser grids, larger cores for a host's late metals, and plane waves that fade out around 390 eV. r²SCAN's energies are single points at those structures, on a 6×6×6 mesh (interpolated from a coarser one) with that cutoff at 510 eV and a search for lower electronic and magnetic states, and are extrapolated from a smearing of 0.1 eV to none. PBEsol, RPBE and optB86b-vdW gave single points on the coarse mesh, with spin only where r²SCAN has moments and with those structures stretched to each one's own lattice, and take r²SCAN's correction for the mesh. HSE06 did likewise at r²SCAN's lattice, for r²SCAN's lowest form and highest saddle alone, though a hybrid on so coarse a mesh is unreliable in a conductor.", "search": "The potential found 4 forms and tried 23 paths between them. r²SCAN then made 5 relaxations, screened the saddles that could matter by single points, and made 2 climbing-image elastic bands, from bent starts. No saddle's vibrations were calculated. The search allows one vacancy, within 5.9 Å of the guest, and at most one host atom on a wrong site, so it leaves out clusters of vacancies. This is diffusion through the perfect lattice, while in a real film grain boundaries are often much faster.", "definitions": "The migration barrier is the highest saddle of the lowest path found on which the guest can travel without end, over the defect's lowest form. The pair has to travel as a whole, so the vacancy must also get round the guest, or leave it and come back. A binding energy is positive where the two attract. The activation energies are the highest saddle over the lone guest on its site, with and without the cost of making the vacancy, and hold at low temperature while few guests are paired. But where a vacancy costs less than the binding energy, most guests on these sites are paired in equilibrium, so the one with equilibrium vacancies counts from the pair, and equals the migration barrier. Clusters aren't allowed for. A guest that prefers another sort of site has to pay that difference too. A removed host atom goes to a reservoir at either of two limits. Each is where the host meets that pure element (hexagonal close-packed Zr; N₂ gas) or, if that comes first, where the other element's vacancies cost nothing. Each method has its own limits, which are named as in r²SCAN. These are outer bounds, which ignore antisites, the host's other compounds and any that the guest would form. A relaxation volume is by how much the defect would swell a free crystal, and directions are on the conventional cell's three axes.", "known_errors": "Against measurements, the main method's activation energies with equilibrium vacancies, taken at a pure element's chemical potential or midway between the two and not at these records' narrower limits, were 51% off on average (2.25 eV, and at worst 101% too high, for Mo in MoSi₂) for 10 cases in TiC, ZrC, NbC, NiAl, MoSi₂, TiSi₂, CoSi₂ and TiN, and 9 were too high. That misses our mark for the values. The other functionals erred alike. The cell's size and the search's limits explain a part. The rest, which wasn't tested, is probably that real samples are off stoichiometry, and diffuse by clusters of defects or along boundaries. So diffusion in a real film may be many decades faster. The barrier wasn't checked apart from the other terms. In tests, a final mesh 1.6 times as dense moved 9 barriers by 0.01 eV on average (0.4% of their size, and 0.03 eV at most), and 21 vacancies' formation energies by 0.03 eV on average (1.4% of their size, and 0.13 eV at most). Cells of twice the size moved 14 barriers by 0.09 eV on average (3.0% of their size, and 0.39 eV at most), and 12 vacancies' formation energies by 0.07 eV on average (2.3% of their size, and 0.29 eV at most). VASP in our DFT code's place moved 7 barriers by 0.01 eV on average (0.3% of their size, and 0.02 eV at most), and 4 vacancies' formation energies by 0.01 eV on average (0.3% of their size, and 0.02 eV at most). The search can miss a lower path or form. Of 53 routes that a test searched again, twice as hard and with other potentials, 4 ended with a saddle or a resting form over 0.1 eV lower, and 2 with one that much higher, by up to 23% of the barrier. Binding energies are less sure in proportion. The denser mesh moved 7 of them by 0.03 eV on average (9% of their size, and 0.06 eV at most), and the larger cells moved 10 by 0.04 eV (10%, and 0.14 eV at most).", "host": {"name": "ZrN", "structure": "rock salt", "space_group": "Fm-3m (225)", "r²SCAN lattice constants, Å": [4.586, 4.586, 4.586], "r²SCAN bulk modulus, GPa": 262, "supercell": "128 sites, at least 12.97 Å from their images", "formation energy, eV per atom": {"r²SCAN": -1.94, "PBEsol": -1.94, "RPBE": -1.54, "optB86b-vdW": -1.95}, "r²SCAN mean Bader charges, e": {"Zr": 1.98, "N": -1.98}, "r²SCAN chemical potentials, in eV from the pure elements'": {"Zr-rich (where N vacancies cost nothing)": {"Zr": -0.4, "N": -3.48}, "N-rich (where Zr vacancies cost nothing)": {"Zr": -2.62, "N": -1.26}}}, "values": {"migration barrier, eV": {"r²SCAN": 3.34, "PBEsol": 3.39, "RPBE": 3.11, "optB86b-vdW": 3.36, "HSE06": 3.39}, "vacancy's formation energy, eV": {"against pure Zr": {"r²SCAN": 2.62, "PBEsol": 3.44, "RPBE": 2.42, "optB86b-vdW": 3.21}, "Zr-rich (where N vacancies cost nothing)": {"r²SCAN": 2.22, "PBEsol": 2.97, "RPBE": 1.97, "optB86b-vdW": 2.82}, "N-rich (where Zr vacancies cost nothing)": {"r²SCAN": 0.0, "PBEsol": 0.0, "RPBE": 0.0, "optB86b-vdW": 0.0}}, "activation energy with equilibrium vacancies, eV": {"Zr-rich (where N vacancies cost nothing)": {"r²SCAN": 5.57, "PBEsol": 6.35, "RPBE": 5.06, "optB86b-vdW": 6.17}, "N-rich (where Zr vacancies cost nothing)": {"r²SCAN": 3.35, "PBEsol": 3.39, "RPBE": 3.11, "optB86b-vdW": 3.36}}, "binding energy of the lowest pair, eV": {"r²SCAN": -0.01, "PBEsol": 0.01, "RPBE": 0.02, "optB86b-vdW": 0.01}, "activation energy at a fixed concentration of vacancies, eV": {"r²SCAN": 3.35, "PBEsol": 3.38, "RPBE": 3.09, "optB86b-vdW": 3.35}, "r²SCAN binding energy of a pair 5.62 Å apart, eV": -0.01, "the path's highest hop that moves the guest": {"in which": "the guest moves 2.35 Å", "its top over the lowest pair, eV": {"r²SCAN": 0.48, "PBEsol": 0.43, "RPBE": 0.37, "optB86b-vdW": 0.47}}, "directions": "That barrier is for travel in all three dimensions.", "agreement": "r²SCAN, PBEsol, RPBE and optB86b-vdW put the migration barrier from 3.11 to 3.39 eV, a spread of 8% of r²SCAN's value."}, "rates": {"about": "Each is log₁₀ of a rate in s⁻¹, as ν exp(−E/kT) with that functional's energy. ν is 4.3 THz, the frequency in a sine-shaped well of the limiting hop's r²SCAN height, length and mass. That leaves out the entropy and the number of equivalent hops, which can add two or more decades, and an error of 0.1 eV is 0.75 decades at 400 °C.", "one pair's passages over the highest saddle": {"100 °C": {"r²SCAN": -32.5, "PBEsol": -33.1, "RPBE": -29.4, "optB86b-vdW": -32.8}, "400 °C": {"r²SCAN": -12.4, "PBEsol": -12.7, "RPBE": -10.6, "optB86b-vdW": -12.5}, "800 °C": {"r²SCAN": -3.1, "PBEsol": -3.3, "RPBE": -2.0, "optB86b-vdW": -3.2}}}, "the lowest form, in r²SCAN": {"form": "The guest is on a site of Zr, 0.02 Å from its centre. Empty site: Zr (5.6 Å from the guest).", "guest's nearest atoms' distances, Å": {"N": [2.41, 2.42, 2.42, 2.43, 2.43, 2.45]}, "guest's Bader charge, e": 0.45, "guest's Bader volume, Å³": 14.6, "guest's moment, μB": 0.0, "relaxation volume, Å³": -0.6, "atoms around the guest (x y z from it, Å)": "N 0.00 0.00 2.41; N 0.00 2.42 -0.01; N 2.42 0.00 -0.01; N -2.43 0.00 -0.03; N 0.00 -2.43 -0.03; N -0.01 -0.01 -2.45; Zr -2.27 0.00 2.26; Zr 0.00 -2.27 2.26; Zr 2.27 2.27 -0.07; Zr -2.27 2.27 -0.02; Zr 2.27 -2.28 -0.02; Zr 0.00 2.27 -2.29; Zr 2.27 -0.01 -2.29; Zr -2.28 -2.28 -0.02; Zr -2.28 0.00 -2.30; Zr 0.00 -2.28 -2.30; Zr 0.04 2.28 2.31; Zr 2.28 0.04 2.31"}, "the highest saddle, in r²SCAN": {"on a hop in which": "an atom of Zr moves 3.1 Å", "that atom's nearest atoms' distances, Å": {"N": [1.99, 2.06, 2.16, 2.38]}, "guest's nearest atoms' distances, Å": {"N": [2.2, 2.25, 2.31, 2.5, 2.63, 2.85], "Zr": [2.69]}, "guest's Bader charge, e": 0.35, "guest's Bader volume, Å³": 14.4, "guest's moment, μB": 0.0, "relaxation volume, Å³": 5.8, "atoms around the guest (x y z from it, Å)": "N 0.27 0.16 -2.18; N -2.22 0.15 0.35; N 0.25 -2.27 0.34; N 0.41 2.43 0.40; N 2.60 0.24 0.33; Zr 1.48 1.03 2.00; N 0.04 -0.06 2.85; Zr -2.08 0.16 -2.00; Zr 0.25 -2.15 -1.99; Zr -2.06 -2.15 0.32; Zr -1.95 2.42 0.39; Zr 0.26 2.44 -1.98; Zr 2.55 0.16 -1.99; Zr 2.51 -2.08 0.37; Zr -2.08 0.18 2.62; Zr 0.25 -2.18 2.61"}, "path": {"about": "Energies here are r²SCAN's with the quicker settings, over form A, which is the lowest with the final ones. These hops can be repeated without end, and each round advances the guest by 1.62 Å along [1 -1 0] on average.", "forms": {"A": {"energy, eV": 0.0, "form": "The guest is on a site of Zr, 0.02 Å from its centre. Empty site: Zr (5.6 Å from the guest)."}, "B": {"energy, eV": 0.02, "form": "The guest is on a site of Zr, 0.45 Å from its centre. Empty site: Zr (2.8 Å from the guest)."}}, "hops": [{"from": "B", "to": "B", "in which": "an atom of Zr moves 3.1 Å", "top, eV": 3.3}, {"from": "B", "to": "B", "in which": "the guest moves 2.35 Å", "top, eV": 0.42}]}, "run_times": ["r²SCAN relaxation of the perfect supercell, in our DFT code (128 atoms): 57 s on 16 vCPUs (AMD EPYC).", "r²SCAN single points at the full cutoff, on the fine mesh with a search for lower electronic states, and on the coarse mesh, in our DFT code, 6 runs (127 to 128 atoms): 792 to 2,864 s each on 16 vCPUs (AMD EPYC, Intel Xeon).", "single points in PBEsol, RPBE, optB86b-vdW, in our DFT code, 4 runs (127 to 128 atoms): 121 to 1,005 s each on 8 vCPUs (AMD EPYC).", "relaxations of a reference crystal or molecule in each functional, in our DFT code, 8 runs (1 to 2 atoms): 6 to 15 s each on 8 vCPUs (AMD EPYC).", "a search for forms and paths with the learned potential PET-OMat-S 1.0, which only proposes structures (127 atoms): 680 s on 8 vCPUs (AMD EPYC).", "a stretch of the search for the lowest path, which is many r²SCAN relaxations and elastic bands, in our DFT code (127 atoms): 1,904 s on 16 vCPUs (Intel Xeon).", "single points in HSE06, in our DFT code (127 atoms): 60 s on one H200.", "a search for single sites' forms with the learned potential PET-OMat-S 1.0, which only proposes structures, 2 runs (127 to 128 atoms): 120 to 369 s each on 4 vCPUs (AMD EPYC).", "r²SCAN relaxations of one site, in our DFT code, 2 runs (127 to 128 atoms): 60 to 132 s each on 8 vCPUs (AMD EPYC).", "r²SCAN single points at the full cutoff, on the fine mesh with a search for lower electronic states, and on the coarse mesh, in our DFT code (128 atoms): 1,003 s on 32 vCPUs (AMD EPYC 9755)."]}